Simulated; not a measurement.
{"formula": "Ba2SrF6", "space_group": "Immm", "property": "band gap under pressure", "method": {"name": "r²SCAN, from cells of slightly less and more volume with the shape and atoms relaxed, at 0 K", "program": "dft", "known_error": "In our tests of r²SCAN on nine mostly stiff crystals without moments, the gap's dE/d ln V was on average 1.0 eV from the measured one and its dE/dP 7 meV per GPa, though a soft crystal's error per GPa can be many times that."}, "notes": ["The remaining notes are on the crystal's structure and ground state.", "The gap of a halide in r²SCAN is typically 25 to 35% too narrow, by our tests."], "structure": {"cell": {"a": 4.285, "b": 6.078, "c": 12.823}, "sites": [["Ba", "4i", 0, 0, 0.3352], ["Sr", "2a", 0, 0, 0], ["F", "4h", 0, 0.2662, 0.5], ["F", "8l", 0, 0.2416, 0.1601]], "relaxed_in": "r²SCAN", "starting_structure": "a calculated one from the Alexandria database"}, "values": {"gap_slope_with_pressure_meV_per_GPa": 64.2, "gap_slope_with_log_volume_eV": -4.17, "least_direct_gap_slope_with_log_volume_eV": -4.17, "hydrostatic_bulk_modulus_GPa": 64.9}, "ground_state": {"method": "r²SCAN", "program": "dft", "energy_above_hull_meV_per_atom": 12, "band_gap_eV": 7.37, "magnetic_order": "none"}, "notes_on_the_results": {"notes": ["With 2% less and more volume (steps of 0.02 in ln V), and the shape and atoms relaxed, the pressure changes by +1.36 and −1.24 GPa, which is a bulk modulus of 64.9 GPa. Each 1% of volume changes a by 0.35%, b by 0.31% and c by 0.34%.", "The r²SCAN gap changes by +83 meV when squeezed and by −84 meV when stretched, so dE/d ln V is −4.17 eV and dE/dP is 64.2 meV per GPa.", "The least direct gap changes by +83 meV when squeezed and by −83 meV when stretched, so its dE/d ln V is −4.17 eV and its dE/dP is 64.2 meV per GPa."]}, "run_times": {"this_property": ["r²SCAN relaxation in a fixed cell, 6 runs (9 atoms, 240 k-points): from 4 s (1 step) to 8 s (4 steps) on 16 vCPUs (AMD EPYC), summing to 35 s.", "r²SCAN single point with band energies, 3 runs (9 atoms, 72 k-points): from 9 s to 23 s (both of those: bands at 47 k-points) on 4 vCPUs (Intel Xeon), summing to 42 s.", "Together these used 12 vCPU-minutes."]}}